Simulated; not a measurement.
{"formula": "Fe2AlB2", "space_group": "Cmmm", "property": "core-level shift in X-ray photoemission", "of": {"line": "B 1s", "reference": "ZrB₂, in space group 191"}, "method": {"name": "r²SCAN without spin–orbit coupling, with a core electron lifted to the Fermi level on one atom in a supercell of 60 atoms, and the valence electrons relaxed (ΔSCF). Our own script subtracts the reference crystal's result", "program": "VASP 6.6.1", "known_error": "Our only tests on magnets were ten lines of Fe, Co, Ni, NiO, Co₃Sn₂S₂, CuBi₂O₄ and VN (to which r²SCAN gives moments), of which divalent Cu's lay 1.5 eV below the measured one, and the others from 0.7 below to 0.4 above, while in ionic oxides without moments most lines were about 1 eV too high."}, "notes": ["The spins were started in the crystal's ferromagnetic order. The reference, ZrB₂, is calculated with no moments allowed, so any shift includes what the moments themselves do.", "A positive shift is a higher binding energy than the reference's. The initial-state part is from the level's depth in the ground state, and the screening part is positive where the hole is screened less well than in the reference. Satellites, vibrations and surfaces are left out.", "The level's depth is from the crystal's own cell, and the screening part from two runs of the supercell with the same settings, with the hole and without. There the hole's atom is a species of its own, and the others may have softer PAW files.", "The reference was calculated at its measured structure.", "The remaining notes are on the crystal's structure and ground state.", "r²SCAN puts the magnetic metals Cr, Fe and Co too low in energy beside many of their compounds, so one that has been made can seem unstable, most of all where that element is among its competing phases.", "r²SCAN can give a metal moments that are too large, or that the real one lacks, and can choose the wrong order."], "caution": "The crystal's structure or ground state is in some doubt; see the notes after the results.", "values": {"binding_energy_from_the_fermi_level_eV": 188.09, "binding_energy_shift_eV": 0.19, "initial_state_part_eV": 0.31, "screening_part_eV": -0.11, "counted_from": "the Fermi level", "reference_counted_from": "the Fermi level"}, "structure": {"cell": {"a": 2.89, "b": 10.939, "c": 2.864}, "sites": [["Fe", "4i", 0, 0.1472, 0], ["Al", "2c", 0.5, 0, 0.5], ["B", "4j", 0, 0.2943, 0.5]], "relaxed_in": "r²SCAN", "starting_structure": "a measured one from the Crystallography Open Database"}, "ground_state": {"method": "r²SCAN", "program": "our DFT code", "energy_above_hull_meV_per_atom": 5, "magnetic_order": "ferromagnetic"}, "notes_on_the_results": {"notes": ["The remaining notes are on the crystal's structure and ground state.", "The crystal lies 5 meV per atom above another structure of this formula, one from our own calculations in space group Pbam."]}, "run_times": {"this_property": ["VASP, r²SCAN ground state with its core levels, 2 runs: 29 s (3 atoms, 8,379 k-points) and 65 s (5 atoms, 1,944 k-points, spin-polarised) on 16 vCPUs.", "VASP, r²SCAN ΔSCF core-level binding energy from a ground state and a core-hole run, 2 runs: 10 min (60 atoms, 45 k-points, spin-polarised) and 12 min (81 atoms, 48 k-points) on 16 vCPUs (AMD EPYC).", "Together these used 6.4 vCPU-hours.", "Its runs, timed or not, include those on its reference."]}}